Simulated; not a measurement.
{"formula": "YScGeSe", "space_group": "R3m", "property": "band gap", "method": {"name": "HSE06, without phonons or spin–orbit coupling", "program": "dft", "known_error": "In our tests HSE06 closed several narrow gaps, of up to 0.3 eV, and an optical one of 0.75 eV. A zero can also be false where the real crystal has a lower symmetry."}, "notes": ["The calculation keeps the crystal's symmetry, so it could miss a gap that needs orbitals or charges to order, or atoms to pair."], "values": {"band_gap_eV": 0.0}, "structure": {"cell": {"a": 4.007, "c": 19.845}, "sites": [["Y", "3a", 0, 0, 0], ["Sc", "3a", 0, 0, 0.4903], ["Ge", "3a", 0, 0, 0.7505], ["Se", "3a", 0, 0, 0.2412]], "relaxed_in": "r²SCAN", "starting_structure": "a calculated one from the Alexandria database"}, "ground_state": {"method": "r²SCAN", "program": "dft", "energy_above_hull_meV_per_atom": 23, "band_gap_eV": 0.0, "magnetic_order": "none"}, "run_times": {"this_property": ["HSE06 single point with band energies (4 atoms, 196 k-points, bands at 1 k-point): 14 s on 16 vCPUs (AMD EPYC)."]}}